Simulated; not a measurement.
{"formula": "La", "space_group": "P6_3/mmc", "property": "the elastic constants, and the bulk, shear and Young's moduli", "method": {"name": "small strains, starting from the crystal as relaxed in PBEsol", "program": "our DFT code", "run_in": "PBEsol", "as_run": ["Our DFT code strained the relaxed crystal, in PBEsol."], "in_general": "The cell is strained slightly along each independent direction, its atoms are relaxed, and the elastic constants are read from the stresses, in the ground state's own method and magnetic order. The moduli are Hill's means for a dense polycrystal at 0 K. They say how a perfect crystal gives at first, and nothing of when it yields or breaks. Our DFT code, VASP or ABINIT gives the forces and stresses, and our own scripts fit the constants to them. Outside our DFT code they also relax the atoms, and they correct VASP's stress for its cutoff."}, "notes": ["Our DFT code strained the relaxed crystal, in PBEsol."], "values": {"bulk_modulus_in_GPa": 27, "shear_modulus_in_GPa": 18, "Young's_modulus_in_GPa": 45}, "structure": {"cell": {"a": 3.658, "c": 11.718}, "sites": [["La", "2a", 0, 0, 0], ["La", "2c", "1/3", "2/3", 0.25]], "relaxed_in": "PBEsol", "starting_structure": "a measured one from the Crystallography Open Database"}, "notes_on_the_results": {"notes": ["Elastic constants in GPa (atoms relaxed under strains of about 2%, x along a and y in the plane of a and b): C₁₁ = 54.6, C₁₂ = 18.8, C₁₃ = 9.6, C₃₃ = 60.1, C₄₄ = 15.8.", "A polycrystal, by Hill's mean: bulk modulus 27.2 GPa, shear modulus 18.3 GPa, Young's modulus 45.0 GPa, Poisson's ratio 0.22."]}, "run_times": {"this_calculation": ["Our DFT code, PBEsol relaxation in a fixed cell for the elastic constants, 4 runs (4 atoms, 2,800 k-points): from 5 s (1 step) to 36 s (3 steps) on 16 vCPUs, summing to 81 s."]}}